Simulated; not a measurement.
{"formula": "Er2S3", "space_group": "P2_1/m", "property": "an insulator's quasiparticle gap, as photoemission measures it", "method": {"name": "a repeat of G₀W₀, starting from the crystal as relaxed in r²SCAN", "program": "Our DFT code for the ground state", "settings": {"start": "r²SCAN"}, "as_run": ["VASP couldn't repeat G₀W₀ from r²SCAN. VASP has no PAW file for GW of Er."], "the_first_calculation_in_general": "One step of many-body perturbation theory corrects a starting functional's band edges for screened exchange and correlation. Excitons, phonons and spin–orbit coupling, which usually lower absorption edges, are left out. Started from r²SCAN it averaged 0.1 eV above 24 simple solids' measured gaps, and started from HSE06 0.3, scattering by 0.2. From r²SCAN, shallow filled d levels left gaps too narrow, by 1.4 eV in CuCl and 0.5 in ZnO, probably partly because our basis is incomplete. Our DFT code calculates the quasiparticle levels. Our own scripts extrapolate them in plane waves and k-points, interpolate the corrections onto the crystal's denser bands, and for heavy atoms may estimate spin–orbit coupling from its effect in r²SCAN.", "caveats": ["Our PAW files hold the 4f electrons of Er in the core, as those of a trivalent ion, so its 4f moments and levels are left out unless a method treats that shell by name."]}, "values": {}, "structure": {"cell": {"a": 10.077, "b": 3.975, "c": 17.489, "beta": 98.64}, "sites": [["Er", "2e", 0.0131, 0.25, 0.1006], ["Er", "2e", 0.3112, 0.25, 0.4797], ["Er", "2e", 0.3124, 0.25, 0.7793], ["Er", "2e", 0.3758, 0.25, 0.0701], ["Er", "2e", 0.6699, 0.25, 0.7183], ["Er", "2e", 0.9515, 0.25, 0.3852], ["S", "2e", 0.1328, 0.25, 0.969], ["S", "2e", 0.1815, 0.25, 0.3187], ["S", "2e", 0.2309, 0.25, 0.6273], ["S", "2e", 0.4477, 0.25, 0.9247], ["S", "2e", 0.4928, 0.25, 0.2322], ["S", "2e", 0.5485, 0.25, 0.5759], ["S", "2e", 0.7898, 0.25, 0.8681], ["S", "2e", 0.8624, 0.25, 0.2174], ["S", "2e", 0.8844, 0.25, 0.5323]], "relaxed_in": "r²SCAN", "starting_structure": "a measured one from the Crystallography Open Database"}, "notes_on_the_results": {"notes": ["VASP couldn't repeat G₀W₀ from r²SCAN. VASP has no PAW file for GW of Er."]}}